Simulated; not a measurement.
{"formula": "ScNiRu2B", "space_group": "P4/mmm", "property": "orbital make-up of the electronic states", "method": {"name": "r²SCAN, with Löwdin's projections of the states", "program": "our DFT code", "known_error": "In our tests on 61 crystals, our DFT code and VASP agreed within 0.05 eV on a centre and 1 point on a share nine times in ten, but another choice of orbitals often changes a share by 10 to 60% of itself, and typically moves a centre by 0.1 eV, or by 0.3 for an early metal's d and 0.7 for a metal's p."}, "notes": ["Our DFT code projects the states on free atoms' orbitals, made orthogonal by Löwdin's method, and our own script averages over energy, so counts and shares are approximate.", "A shell's centre is the mean energy of the middle 80% of its filled states, over all its element's atoms, and its marks are the means around their 10% and 90% points. Its count includes its share of the bonds, so a formally empty shell has one too.", "Energies are from the Fermi level, and states are counted down to −12 eV, or −17 for Sc 3d and B 2p. A shell may have gaps between its marks, so its centre is a mean and needn't be a level. Weight in a distant band can pull a mark far out, and the centre too.", "Densities of states are of both spins, and are converged to about 5%, except beside narrow peaks and in dips. Those at the Fermi level are averaged over about 0.1 eV, so beside a steep edge they take in its tail.", "The rest of the states lies in shells that aren't named, such as most elements' outer s, or in no orbital, as between the atoms. Most metals' empty p shells aren't projected on, so their neighbours' counts and shares take in part of that weight.", "The d shell of Sc is wide enough to take in part of the neighbours' states, so its weight in the filled states and at the Fermi level can be too high."], "caution": "The crystal's structure or ground state is in some doubt; see the notes after the results.", "values": {"filled_shells": {"Sc 3d": {"electrons_per_atom": 1.7, "centre_eV": -2.11, "lower_mark_eV": -4.2, "upper_mark_eV": -0.6}, "Ni 3d": {"electrons_per_atom": 8.7, "centre_eV": -2.26, "lower_mark_eV": -4.1, "upper_mark_eV": -0.9}, "Ru 4d": {"electrons_per_atom": 7.3, "centre_eV": -2.42, "lower_mark_eV": -5.0, "upper_mark_eV": -0.7}, "B 2p": {"electrons_per_atom": 2.6, "centre_eV": -4.37, "lower_mark_eV": -6.2, "upper_mark_eV": -1.4}}, "states_at_the_fermi_level_per_eV_per_atom": 0.58, "mean_states_per_eV_per_atom_in_ranges_from_the_fermi_level": {"−1.5 to 0 eV": 1.11, "−0.3 to 0 eV": 0.45, "0 to 0.3 eV": 0.79, "0 to 1.5 eV": 0.36}, "shares_at_the_fermi_level_percent": {"Ru 4d": 69, "Ni 3d": 22, "Sc 3d": 3, "B 2p": 1, "the rest": 5}, "states_at_the_fermi_level_per_eV_per_atom_of_its_element": {"Sc 3d": 0.073, "Ni 3d": 0.62, "Ru 4d": 1.0, "B 2p": 0.034}}, "structure": {"cell": {"a": 4.116, "c": 3.823}, "sites": [["Sc", "1a", 0, 0, 0], ["Ni", "1c", 0.5, 0.5, 0], ["Ru", "2e", 0, 0.5, 0.5], ["B", "1d", 0.5, 0.5, 0.5]], "relaxed_in": "r²SCAN", "starting_structure": "a calculated one from the Alexandria database"}, "ground_state": {"method": "r²SCAN", "program": "our DFT code", "energy_above_hull_meV_per_atom": 90, "magnetic_order": "ferromagnetic", "kind_of_order_is_decided_in_this_method": false}, "notes_on_the_results": {"notes": ["Within 1.5 eV of the Fermi level the density of states, per eV and atom and averaged over about 0.1 eV, is highest (1.81) at −1.10 eV. Within 1.5 eV of the Fermi level it is lowest (0.045) at +0.90 eV.", "The remaining notes are on the crystal's structure and ground state.", "The magnetic order is undecided, since the lowest states are too close to rank with confidence. DFT often gives a metal weak moments that the real one lacks, so this one's may not be real."]}, "run_times": {"this_property": ["Our DFT code, r²SCAN single point with density of states (5 atoms, 9×9×9 k-mesh, 4,352-point k-mesh for the density of states, spin-polarised): 19 s on 16 vCPUs (Intel Xeon)."]}}